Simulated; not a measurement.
{"formula": "K2CaCl4", "space_group": "Pbam", "property": "relaxed structure and formation energy", "method": {"name": "r²SCAN+rVV10", "program": "dft"}, "notes": ["A learned potential took the relaxation's first steps, and DFT finished it. No distortion of lower symmetry was looked for, except any that an order of spins or orbitals brings, so the crystal may be unstable against one.", "The hull is built from a list of measured and predicted phases of these elements, in the same method. Most of those were relaxed by a learned potential and then loosely by DFT, which in a few left the potential's cell as it was.", "A label such as Cl1 counts that element's sites, in the structure's order.", "The formation energy is relative to bcc K, fcc Ca and Cl₂ molecules.", "The gap of a halide in r²SCAN+rVV10 is typically 25 to 35% too narrow, by our tests."], "values": {"formation_energy_eV_per_atom": -2.534, "energy_above_hull_meV_per_atom": 1, "cohesive_energy_eV_per_atom": 3.86, "band_gap_eV": 5.75, "gap_is_direct": true, "least_direct_gap_eV": 5.75, "density_g_per_cm3": 2.14, "volume_Å3_per_atom": 28.87, "magnetic_order": "none", "dimensions_of_bonding": 3, "is_polar": false, "nearest_neighbours_Å": {"Ca–Cl": 2.68, "K–Cl": 3.06}, "neighbours": {"K": "7 Cl at 3.06 to 3.54 Å", "Ca": "6 Cl (2 at 2.68 and 4 at 2.79 Å) [CaCl₆ octahedron, angles 81 to 99°]", "Cl1": "2 Ca at 2.79 Å (99° apart) and 3 K (1 at 3.17, 1 at 3.24 and 1 at 3.54 Å)", "Cl2": "1 Ca at 2.68 Å and 4 K (2 at 3.06 and 2 at 3.07 Å)"}, "lowest_mixture_of_other_formulas": [{"formula": "KCaCl3", "space_group": "Cmcm", "share_of_atoms": 0.714, "formation_energy_eV_per_atom": -2.634, "structure_is_by_analogy": true}, {"formula": "KCl", "space_group": "Fm-3m", "share_of_atoms": 0.286, "formation_energy_eV_per_atom": -2.288, "structure_is_from": "the Materials Project"}], "energy_above_that_mixture_meV_per_atom": 1}, "structure": {"cell": {"a": 7.654, "b": 12.457, "c": 4.239}, "sites": [["K", "4g", 0.0794, 0.3196, 0], ["Ca", "2b", 0, 0, 0.5], ["Cl", "4g", 0.2232, 0.0499, 0], ["Cl", "4h", 0.1333, 0.8009, 0.5]], "relaxed_in": "r²SCAN+rVV10", "before_relaxation": {"source": "a calculated one, made by putting other elements into a structure from the Materials Project or the Crystallography Open Database and relaxing it with the learned potential PET-OMat", "space_group": "Pbam", "cell": {"a": 7.725, "b": 13.165, "c": 4.269}, "sites": [["K", "4g", 0.0727, 0.3198, 0], ["Ca", "2b", 0, 0, 0.5], ["Cl", "4g", 0.2252, 0.0447, 0], ["Cl", "4h", 0.1312, 0.8077, 0.5]]}}, "notes_on_the_results": {"notes": ["Through its 6 Cl, Ca shares edges with 2 Ca. That count leaves out K.", "Learned potentials relaxed some other structures of this formula and put them higher, and DFT didn't calculate them. The nearest is in space group I4/mmm, and is estimated to lie about 60 meV per atom higher.", "The relaxed crystal is itself among the listed phases, one from Alexandria.", "No moments survive from a start with parallel spins.", "The band gap is direct, at Γ."], "on_the_method": {"known_error": "On compounds with a large volume per atom in our tests, it missed measured formation enthalpies by 0.06 eV per atom and volumes by 1.7% on average. Its competing phases and elements may have used any of our builds. Put on one zero, their energies agreed within 0.13 meV per atom in nine of ten, but about one magnetic run in fifty ended in another state."}}, "run_times": {"relaxation_and_ground_state": ["The learned potential PET-MAD, first guess at the structure, which DFT may not use (14 atoms): 9 s on 4 vCPUs (AMD EPYC).", "r²SCAN+rVV10 single point (14 atoms, 30 k-points, spin-polarised): 14 s on 4 vCPUs (AMD EPYC).", "r²SCAN+rVV10 single point (14 atoms, 135 k-points): 7 s on 16 vCPUs (AMD EPYC).", "r²SCAN+rVV10 relaxation (14 atoms, 30 k-points, 5 steps): 17 s on 16 vCPUs (Intel Xeon).", "r²SCAN+rVV10 single point with band energies (14 atoms, 30 k-points, bands at 66 k-points): 12 s on 16 vCPUs (Intel Xeon).", "r²SCAN+rVV10 single point with band energies (14 atoms, 30 k-points, bands at 4 k-points): 9 s on 4 vCPUs (AMD EPYC).", "Together these used 12 vCPU-minutes."]}}